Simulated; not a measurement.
{"formula": "Ba6Ir2In", "space_group": "Immm", "property": "orbital make-up of the electronic states", "method": {"name": "r²SCAN, with Löwdin's projections of the states", "program": "our DFT code", "known_error": "In our tests on 61 crystals, our DFT code and VASP agreed within 0.05 eV on a centre and 1 point on a share nine times in ten, but another choice of orbitals often changes a share by 10 to 60% of itself, and typically moves a centre by 0.1 eV, or by 0.3 for an early metal's d and 0.7 for a metal's p."}, "notes": ["Our DFT code projects the states on free atoms' orbitals, made orthogonal by Löwdin's method, and our own script averages over energy, so counts and shares are approximate.", "A shell's centre is the mean energy of the middle 80% of its filled states, over all its element's atoms, and its marks are the means around their 10% and 90% points. Its count includes its share of the bonds, so a formally empty shell has one too.", "Energies are from the Fermi level, and states are counted down to −12 eV, or −17 for Ba 5p, In 5s and In 5p. A shell may have gaps between its marks, so its centre is a mean and needn't be a level. Weight in a distant band can pull a mark far out, and the centre too.", "Densities of states are of both spins, and are converged to about 5%, except beside narrow peaks and in dips. Those at the Fermi level are averaged over about 0.1 eV, so beside a steep edge they take in its tail.", "The rest of the states lies in shells that aren't named, such as most elements' outer s, or in no orbital, as between the atoms. Most metals' empty p shells aren't projected on, so their neighbours' counts and shares take in part of that weight.", "The empty d shell of Ba is projected on for the shares, and not for the counts.", "The d shell of Ba is wide enough to take in part of the neighbours' states, so its weight at the Fermi level can be too high.", "These states are calculated without spin–orbit coupling, which would split Ba 5p, In 5p and Ir 5d.", "The remaining notes are on the crystal's structure and ground state.", "r²SCAN can give a metal moments that are too large, or that the real one lacks, and can choose the wrong order."], "caution": "The crystal's structure or ground state is in some doubt; see the notes after the results.", "structure": {"cell": {"a": 10.774, "b": 11.13, "c": 11.739}, "sites": [["Ba", "8l", 0, 0.2848, 0.2165], ["Ba", "8m", 0.1922, 0, 0.1776], ["Ba", "8n", 0.3011, 0.3198, 0], ["Ir", "4g", 0, 0.1159, 0], ["Ir", "4i", 0, 0, 0.3883], ["In", "2b", 0, 0.5, 0.5], ["In", "2d", 0.5, 0, 0.5]], "relaxed_in": "r²SCAN", "starting_structure": "a calculated one from the Alexandria database"}, "values": {"filled_shells": {"Ba 5p": {"electrons_per_atom": 6.0, "centre_eV": -14.06, "lower_mark_eV": -14.5, "upper_mark_eV": -13.7}, "Ir 5d": {"electrons_per_atom": 8.7, "centre_eV": -1.85, "lower_mark_eV": -2.8, "upper_mark_eV": -0.7}, "In 5s": {"electrons_per_atom": 1.7, "centre_eV": -4.87, "lower_mark_eV": -5.1, "upper_mark_eV": -3.6}, "In 5p": {"electrons_per_atom": 3.2, "centre_eV": -0.71, "lower_mark_eV": -2.8, "upper_mark_eV": -0.2}}, "states_at_the_fermi_level_per_eV_per_atom": 0.51, "mean_states_per_eV_per_atom_in_ranges_from_the_fermi_level": {"−1.5 to 0 eV": 0.99, "−0.3 to 0 eV": 0.71, "0 to 0.3 eV": 0.62, "0 to 1.5 eV": 0.91}, "shares_at_the_fermi_level_percent": {"Ba 5d": 47, "In 5p": 20, "Ir 5d": 16, "the rest": 16}, "states_at_the_fermi_level_per_eV_per_atom_of_its_element": {"Ba 5d": 0.36, "Ir 5d": 0.38, "In 5s": 0.013, "In 5p": 0.91}}, "ground_state": {"method": "r²SCAN", "program": "our DFT code", "energy_above_hull_meV_per_atom": 72, "magnetic_order": "ferromagnetic", "kind_of_order_is_decided_in_this_method": false}, "notes_on_the_results": {"notes": ["Within 1.5 eV of the Fermi level the density of states, per eV and atom and averaged over about 0.1 eV, is highest (1.62) at −0.80 eV. It stays above half of that from −1.18 to −0.23 eV. Within 1.5 eV of the Fermi level it is lowest (0.48) at +0.05 eV.", "The remaining notes are on the crystal's structure and ground state.", "The magnetic order is undecided, since the runs disagree on how the lowest states rank.", "In its magnetic order, a distortion shifts atoms by up to 0.07 Å, which is averaged out in the structure that is given."]}, "run_times": {"this_property": ["Our DFT code, r²SCAN single point with density of states, with its SCF unconverged, 2 runs (36 atoms, 48 k-points, 245-point k-mesh for the density of states, spin-polarised): 22 to 26 min each on 16 vCPUs (Intel Xeon).", "Our DFT code, r²SCAN single point with density of states, 2 runs (36 atoms, 48 k-points, 245-point k-mesh for the density of states, spin-polarised): 29 to 34 min each on 32 vCPUs (Intel Xeon).", "Together these used 46 vCPU-hours.", "Of these, the runs added for the analysis of the shells (methods run: r²SCAN) used 25 vCPU-hours.", "Of these, the runs added for the analysis of the Fermi level (methods run: r²SCAN) used 21 vCPU-hours.", "A calculation may also rest on runs that weren't added for it."]}}